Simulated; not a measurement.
{"material": "amorphous Si₁₃In₁₀As₆S₇₁", "nominal_atomic_percent": {"As": 6.0, "In": 10.0, "S": 71.0, "Si": 13.0}, "how_its_cells_were_made": "A learned potential (a NEP) cooled 6 melts of about 100 atoms (starting temperature 1200 K) at 0.7 K/ps, under 0.3 GPa, and another, PET-MAD, annealed them. VASP, in r²SCAN+rVV10 without spin, then relaxed each glass's atoms and volume at 0 K. The melts were cooled under a load, which was chosen to bring six trial glasses near their measured densities. So fast a quench leaves more disorder than a real glass has, and the composition may really crystallise or unmix.", "cell": "Number 6 of 6. One cell's values scatter about the glass's.", "atoms_in_the_cell": {"As": 6, "In": 10, "S": 71, "Si": 13}, "structure": {"method": "A learned potential's quench, last relaxed in r²SCAN+rVV10 by our DFT code.", "cubic_cell_side_angstrom": 13.737, "positions_angstrom": {"As": [[12.68, 1.48, 13.21], [2.18, 3.24, 5.48], [9.64, 8.51, 2.79], [1.76, 13.13, 2.97], [3.67, 8.83, 1.28], [2.49, 5.98, 10.86]], "In": [[12.23, 1.73, 5.6], [1.86, 9.28, 12.39], [13.26, 2.5, 9.08], [8.88, 3.56, 4.35], [10.41, 5.71, 6.63], [0.7, 12.99, 8.97], [3.33, 11.25, 5.5], [9.47, 13.42, 4.7], [12.84, 11.62, 5.57], [11.28, 9.71, 13.44]], "S": [[9.33, 8.52, 0.53], [2.14, 10.98, 3.37], [7.15, 13.72, 12.59], [6.27, 1.69, 9.93], [0.97, 11.45, 11.03], [2.06, 1.48, 9.2], [10.75, 5.56, 12.88], [11.09, 11.39, 11.65], [6.98, 9.11, 8.96], [2.97, 6.17, 7.49], [4.61, 2.42, 12.93], [3.47, 7.75, 4.49], [5.71, 11.88, 3.62], [5.99, 1.1, 2.38], [5.25, 3.38, 7.23], [8.75, 3.77, 6.97], [4.62, 12.93, 6.72], [7.72, 3.49, 12.73], [10.52, 1.79, 3.71], [1.38, 7.6, 4.8], [9.15, 11.77, 2.91], [12.53, 10.43, 1.69], [5.13, 5.61, 0.82], [10.03, 8.03, 10.44], [1.63, 8.13, 0.9], [7.42, 6.49, 11.51], [1.5, 5.61, 8.8], [12.21, 3.62, 7.13], [0.21, 4.57, 0.53], [4.06, 2.54, 4.38], [12.91, 2.97, 1.3], [4.91, 7.4, 13.64], [8.18, 12.43, 9.45], [8.54, 2.56, 0.65], [12.22, 7.09, 7.57], [9.9, 6.26, 2.48], [3.45, 4.9, 1.71], [4.15, 8.9, 5.98], [10.75, 2.08, 12.18], [7.5, 10.04, 12.03], [0.94, 6.14, 3.43], [6.89, 5.08, 4.46], [7.43, 0.75, 5.6], [0.51, 4.3, 4.27], [12.7, 10.36, 8.72], [12.34, 0.31, 9.55], [1.14, 12.97, 0.76], [7.18, 2.89, 2.14], [3.84, 10.44, 13.53], [3.18, 8.08, 10.63], [3.45, 0.8, 12.31], [4.1, 1.71, 2.42], [1.86, 1.55, 11.33], [1.22, 11.78, 6.85], [13.1, 8.62, 11.89], [6.36, 6.37, 7.68], [12.12, 9.4, 4.99], [10.71, 10.25, 8.13], [7.35, 8.79, 3.19], [5.1, 11.97, 10.34], [10.82, 5.22, 4.05], [4.39, 4.82, 10.34], [2.16, 4.03, 0.21], [9.2, 7.88, 6.13], [7.69, 11.07, 6.01], [11.44, 13.67, 0.59], [13.21, 13.2, 3.5], [0.99, 1.34, 5.67], [13.3, 4.12, 10.93], [11.22, 13.28, 6.47], [9.87, 4.5, 9.94]], "Si": [[6.33, 12.69, 5.55], [9.51, 6.14, 11.25], [7.55, 10.77, 3.88], [12.79, 10.48, 10.87], [7.95, 8.41, 10.75], [11.08, 8.65, 6.71], [6.66, 13.44, 10.51], [4.71, 5.17, 8.27], [11.28, 4.02, 11.48], [6.46, 1.89, 12.04], [6.9, 10.85, 10.15], [6.83, 4.66, 6.5], [12.94, 12.44, 1.46]]}}, "density": {"method": "The volume that VASP's r²SCAN+rVV10 gave after the learned potential's quench.", "known_error": "It was about 4% under the measured density in 32 chalcogenide glasses and films.", "g_per_cm3": 2.72}, "thermal_conductivity": {"method": "Calculated by the harmonic theory of Allen and Feldman, in r²SCAN+rVV10 without spin, by our plane-wave PAW DFT code. That relaxed the cell's atoms again at its volume, to 0.003 eV/Å, and found its force constants by perturbation theory, at 300 eV and Γ. They were interpolated to 4×4×4 wavevectors. The long-ranged forces of the Born charges are left out in this cell, where the filled and empty levels at that k-point, which may be a defect's, lie within 0.5 eV, and the levels there are smeared by 0.05 eV. A mode's diffusivity sums its couplings to the others by the heat flux, and we gave that sum's delta function a Gaussian's standard deviation of 0.66 meV, which is four spacings of the lower half of the modes. The modes have Bose–Einstein statistics, and the structure is frozen at every temperature. Anharmonicity, the long free paths of sound waves, any electrons' heat and a film's interfaces are left out.", "known_error": "It usually reads low, and it failed its check on changes. For about 35 chalcogenide glasses and films at room temperature, it gave a median of about 0.75 of the measured value, and 0.6 to 1.15 for eight in ten. Most bulk selenides read about 0.7, as did Ge₂Sb₂Te₅, the best-measured film, while one laboratory's films and two Te-rich glasses mostly read high. It followed the changes among bulk Ge–Ga–Se glasses, but among like tellurides it did worse than assuming none. Other temperatures are unchecked, and many such glasses soften or crystallise below 600 K.", "cautions": ["Some of these results are doubtful; see the notes after them."], "at_300_k_w_per_m_k": 0.195, "along_x_y_and_z_at_300_k_w_per_m_k": [0.176, 0.226, 0.183], "by_temperature_w_per_m_k": {"100 K": 0.165, "150 K": 0.18, "200 K": 0.188, "250 K": 0.192, "300 K": 0.195, "400 K": 0.198, "500 K": 0.199, "600 K": 0.2}, "notes_on_the_results": {"cautions": ["In this cell, some interpolated modes away from Γ are imaginary, and are left out."]}}, "run_times": ["r²SCAN+rVV10 relaxation, perturbation theory and Allen–Feldman sums in our DFT code (100 atoms): 533 s on 16 vCPUs (AMD EPYC)."]}